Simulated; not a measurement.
{"formula": "CuScO2", "space_group": "P6_3/mmc", "property": "Seebeck coefficient against doping and temperature", "of": {"carriers": "holes"}, "method": {"name": "Boltzmann equation at a constant relaxation time, on r²SCAN's bands with spin–orbit coupling", "program": "The DFT code and BoltzTraP2 26.3.1", "known_error": "In our only tests with gaps over 1 eV in r²SCAN, on three oxides and TiCoSb, whose gaps reach 2.2 eV, it fell short of all 14 measured coefficients, typically by a third. Our checks add no k-points between the lines that a note describes, so a value can occasionally be off by several times what they show, above all where many bands cross near an edge, as in a supercell."}, "notes": ["Each mass is that of one parabolic band with as many holes and the same conductivity or Seebeck coefficient.", "The values without an axis are for grains of all orientations side by side.", "While one sign of carrier conducts, the coefficient depends on how the relaxation time changes with energy, and not on its length. The second set of values has scattering in proportion to the density of states, which in doped crystals missed measurements by more, nearly always falling short, and sometimes had the wrong sign.", "Doping only moves the Fermi level in the static crystal's bands, which is crude at 10²¹ per cm³. Phonon drag and polarons are left out, and whether the crystal can be so doped or so heated isn't calculated.", "The remaining notes are on the crystal's structure and ground state.", "r²SCAN binds monovalent Cu in oxides too weakly against divalent Cu and the metal, by about 0.1 eV for each Cu atom in our test against measurement. So it makes Cu₂O unstable against CuO and Cu, though the real one is stable.", "r²SCAN puts Cu's and Ag's filled d levels too high, so such a compound's gap is typically 0.8 to 1.5 eV too narrow, and can close."], "caution": "Some of these results are doubtful; see the notes after them.", "structure": {"cell": {"a": 3.216, "c": 11.351}, "sites": [["Cu", "2c", "1/3", "2/3", 0.25], ["Sc", "2a", 0, 0, 0], ["O", "4f", "1/3", "2/3", 0.0895]], "relaxed_in": "r²SCAN", "starting_structure": "a measured one from the Crystallography Open Database"}, "values": {"net_doping_per_cm3": [1e+18, 1e+19, 1e+20, 1e+21], "seebeck_coefficient_microvolt_per_K": {"300 K": [833, 635, 436, 236], "600 K": [872, 674, 475, 275], "900 K": [889, 691, 492, 292]}, "seebeck_coefficient_with_scattering_by_density_of_states_microvolt_per_K": {"300 K": [863, 664, 466, 266], "600 K": [908, 710, 511, 311], "900 K": [922, 723, 524, 324]}, "seebeck_coefficient_by_axis_microvolt_per_K": {"a": {"300 K": [835, 637, 438, 238], "600 K": [874, 676, 477, 277], "900 K": [891, 693, 494, 294]}, "c": {"300 K": [null, null, null, null], "600 K": [851, 652, 454, 253], "900 K": [869, 671, 472, 272]}}, "conductivity_over_relaxation_time_1e18_per_ohm_m_s": {"300 K": [0.0087, 0.087, 0.87, 8.8], "600 K": [0.009, 0.09, 0.9, 9.1], "900 K": [0.0091, 0.09, 0.91, 9.1]}, "conductivity_over_relaxation_time_by_axis_1e18_per_ohm_m_s": {"a": {"300 K": [0.012, 0.12, 1.2, 12], "600 K": [0.012, 0.12, 1.2, 12], "900 K": [0.012, 0.12, 1.2, 12]}, "c": {"300 K": [null, null, null, null], "600 K": [0.0025, 0.025, 0.25, 2.5], "900 K": [0.0023, 0.023, 0.23, 2.2]}}, "fermi_level_below_the_valence_band_top_eV": {"300 K": [-0.2, -0.14, -0.08, -0.01], "600 K": [-0.43, -0.31, -0.19, -0.06], "900 K": [-0.66, -0.49, -0.31, -0.12]}, "conductivity_mass_in_electron_masses": {"300 K": [3.2, 3.2, 3.2, 3.2], "600 K": [3.1, 3.1, 3.1, 3.1], "900 K": [3.1, 3.1, 3.1, 3.1]}, "seebeck_mass_in_electron_masses": {"300 K": [14, 14, 14, 13], "600 K": [9.4, 9.4, 9.4, 9.0], "900 K": [7.1, 7.1, 7.1, 6.8]}, "highest_power_factor_over_relaxation_time_1e10_W_per_m_K2_s": {"300 K": 49, "600 K": 68, "900 K": 77}, "doping_at_that_power_factor_per_cm3": {"300 K": 1e+21, "600 K": 1e+21, "900 K": 1e+21}, "seebeck_coefficient_at_that_power_factor_microvolt_per_K": {"300 K": 236, "600 K": 275, "900 K": 292}, "gap_of_these_bands_eV": 2.56}, "ground_state": {"method": "r²SCAN", "program": "dft", "energy_above_hull_meV_per_atom": 12, "magnetic_order": "none"}, "notes_on_the_results": {"notes": ["The bands have a gap of 2.56 eV, against a gap of 2.57 eV without spin–orbit coupling.", "Within 0.3 eV of their top, the valence bands have maxima at H (one valley) and at H (2 valleys, 0.01 eV lower). Valleys with a barrier of under 15 meV between them count as one. Where two bands cross, the interpolation can make the crossing look like a valley.", "The sums count the calculated bands' states within 1.2 eV of the band edges, with BoltzTraP2's limit on the Fermi function's argument (fd._FD_XMAX) set to 60. For the second set, our script finds the mean squared velocity at each energy in bins of 0.005 meV, on up to eight randomly shifted k-meshes.", "BoltzTraP2 interpolated the bands from 279 k-points that symmetry leaves distinct, and misses further points near the edges by about 1 meV. The crystal's lattice planes lie up to 11.4 Å apart, so each k-point near a band edge was put on a line of 16 across the zone, at right angles to those planes. As a check, the sums were repeated with lines of half as many, and with a Fourier series that is smoother from one line to the next, each time with other random shifts. That changes the given tables of Seebeck coefficients and conductivities by 5% or less, with a coefficient's size taken as at least 86 μV/K and at most 500. Any that it changes by over 5%, or doesn't give, is null, as is an axis's coefficient wherever its conductivity is. So is any mass or power factor that rests on one, or itself changes by over 10%, or whose best doping isn't settled.", "The highest power factor is sought among the dopings of 10¹⁷ to 10²¹ per cm³ that give the coefficient the carriers' own sign, and leave the Fermi level within 0.5 eV of the gap. At 300, 600 and 900 K it is still rising at one of those limits."]}, "run_times": {"this_property": ["r²SCAN+SOC single point with band energies, 2 runs (8 atoms, 98 k-points): 6 s (bands at 95 k-points) and 7 s (bands at 57 k-points) on 16 vCPUs (AMD EPYC).", "r²SCAN+SOC single point with band energies (8 atoms, 98 k-points, bands at 169 k-points): 64 s on 4 vCPUs (Intel Xeon).", "BoltzTraP2, band interpolation and Boltzmann transport, 3 runs (8 atoms, 14 bands): from 19 s (155 irreducible k-points) to 28 s (279 irreducible k-points) on 4 vCPUs (Intel Xeon), summing to 70 s.", "BoltzTraP2, band interpolation and search for valleys (8 atoms, 14 bands, 116 irreducible k-points): 2 s on 4 vCPUs (AMD EPYC).", "Together these used 13 vCPU-minutes."]}}